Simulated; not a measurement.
{"formula": "Be2TeSe", "space_group": "I-42d", "property": "point defect", "of": {"defect": "N on Te's site"}, "method": {"name": "r²SCAN supercell at one k-point, searched from several starting structures in PBEsol, corrected for its size, and set against HSE06's band edges", "program": "VASP 6.6.1, with our DFT code for the band edges and the permittivity, and pydefect 0.10.1 for the correction", "known_error": "Twenty-four acceptors' levels were 0.26 eV from measured ones on average, and mostly too deep; formation energies were 0.5 eV off for Schottky and Frenkel pairs, nearly all in halides, and a like calculation of neutral oxygen vacancies was 0.8 eV off."}, "notes": ["Charges from +1 to −1 were calculated, in a supercell of 48 atoms whose images lie 10.1 Å apart. There, at one mean-value k-point, away from Γ, VASP relaxed eight defect structures with PBEsol, and then, with r²SCAN, the best at each charge that the defect held. A relaxation stops, often at its first step in the second functional, once it is predicted to gain under 4 meV more in the first or 8 meV in the second, and that gain is counted. One that runs out of steps may have up to 50 meV left. The size correction (after Kumagai and Oba) uses a static permittivity of 8.0.", "N₂ is taken as no richer than at 1000 K and 1 bar, and all else is at 0 K.", "The remaining notes are on the crystal's structure and ground state.", "The gap in r²SCAN is typically 20 to 30% too narrow, by our tests.", "With spin–orbit coupling a gap in r²SCAN is usually too narrow, so it needn't be nearer the real one than the gap without."], "caution": "Some of these results are doubtful; see the notes after them.", "values": {"host_band_gap_eV": 2.95, "stable_charges": [0, -1], "transition_levels": [{"charges": "0/-1", "above_valence_band_eV": 0.1, "below_conduction_band_eV": 2.86, "kind": "shallow acceptor"}], "formation_energy_with_fermi_level_at_valence_band_top_eV": {"0": 3.07, "-1": 3.17}, "formation_energy_with_fermi_level_in_mid_gap_eV": 1.69, "growth_for_these_energies": {"favours_the_defect": "most", "chemical_potentials_from_elements_at_0_K_eV": {"N": -1.65, "Te": 0.0}, "in_equilibrium_with": ["the phases into which the crystal would decompose, in its place", "elemental Te", "solid BeTe from the Materials Project", "solid Be₃N₂ from the Materials Project"]}}, "structure": {"cell": {"a": 5.412, "c": 10.811}, "sites": [["Be", "8d", 0.2779, 0.25, 0.125], ["Te", "4a", 0, 0, 0], ["Se", "4b", 0, 0, 0.5]], "relaxed_in": "r²SCAN", "starting_structure": "a calculated one from the Alexandria database"}, "ground_state": {"method": "r²SCAN", "program": "our DFT code", "energy_above_hull_meV_per_atom": 28, "magnetic_order": "none"}, "notes_on_the_results": {"notes": ["Aligned by the mean electrostatic potential, HSE06's valence-band top lies 0.31 eV below r²SCAN's, and its conduction-band bottom 0.03 eV above r²SCAN's, whose gap is 2.62 eV with the supercell's settings. These values leave out spin–orbit coupling, which narrows the ground state's gap by 0.19 eV. Unless it is said below, a deep level stays put while those edges move, so its depth changes by that edge's shift.", "The level (0/−1) is shallow: no deeper state of its hole was found by a search that began in PBEsol, and a hydrogen-like model with a calculated band mass of 0.45 free-electron masses binds it by roughly 0.096 eV.", "At a charge of −1, it has 4 Be at 1.72 Å, where Te had 4 Be at 2.43 Å, and 4 Be atoms have moved 0.7 Å towards the defect's site.", "These energies put the crystal 28 meV per atom above its competing phases of other formulas, which is within the functional's error, so it is taken as level with them, which narrows the chemical potentials' range or fixes them.", "Only the nearest neighbours are listed, so longer bonds may be left out. HSE06 often makes so wide a gap too narrow, by a few tenths of an eV or, in the widest, by over 2 eV, so levels may lie further from one edge or both than is given, and one just inside the true gap may be missed. The edges' error also passes into the formation energies of charged states, and of those with a shallow or localised carrier."]}, "run_times": {"this_property": ["Our DFT code, r²SCAN single point (8 atoms, 75 k-points): 6 s on 4 vCPUs (Intel Xeon Platinum 8375C).", "Our DFT code, HSE06 single point with band energies (8 atoms, 75 k-points, bands at 1 k-point): 41 s on 16 vCPUs (AMD EPYC).", "Our DFT code, r²SCAN single point with band energies (8 atoms, 147 k-points, bands at 4 k-points): 9 s on 4 vCPUs (AMD EPYC).", "Our DFT code, r²SCAN DFPT Γ-point phonons, permittivity and Born charges with their ground state (8 atoms, 5×5×5 k-mesh, further k-points of its own for the field's response): 16 s on 16 vCPUs (AMD EPYC).", "pydefect, finite-size charge corrections, 7 runs: 2 to 3 s each on 4 vCPUs (AMD EPYC), summing to 15 s.", "Its runs, timed or not, include those on the perfect crystal, and any on an element, but not those behind its hull of competing phases."]}}